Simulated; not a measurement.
{"formula": "CaO", "space_group": "Fm-3m", "property": "a first look at the phonon spectrum and its stability", "method": {"name": "harmonic phonons in a learned potential, starting from the crystal as relaxed in r²SCAN", "program": "the learned potential PET-OMAD", "settings": {"potential": "PET-OMAD"}, "run_in": "PET-OMAD", "by_quantity": ["standard entropy: PET-OMAD, harmonic, on a structure that the potential relaxed and DFT didn't, at 298 K", "heat capacity: PET-OMAD, harmonic, at constant volume, on a structure that the potential relaxed and DFT didn't, at 298 K", "highest phonon at Γ without LO–TO splitting: PET-OMAD, harmonic, on a structure that the potential relaxed and DFT didn't"], "in_general": "The potential, and not DFT, relaxes the crystal. Force constants come from moving each atom in a supercell. A potential has no electric fields or spins, so the LO–TO splitting is missing. In PET-MAD, 14 of 217 non-magnetic crystals known at room temperature have imaginary modes, and nine in ten of the stable ones' entropies lie within 8% of measured ones (CRC Handbook; Robie and Hemingway, 1995). The potential gives the forces, and no DFT is run. Our own scripts relax the crystal, and find the force constants and frequencies at the calculated wavevectors. phonopy interpolates, and the scripts sum over its modes."}, "notes": ["Dispersion: every mode's frequency in cm⁻¹ along three lines from Γ, in the reciprocal axes of the conventional cell, up to the wave that doubles the primitive cell. A point with * is interpolated."], "values": {"has_no_imaginary_phonon_by_a_learned_potential": true, "lowest_optical_phonon_at_Γ_(negative_if_imaginary)_by_a_learned_potential_in_cm⁻¹": 270, "highest_phonon_at_Γ_without_the_LO_shift_by_a_learned_potential_in_cm⁻¹": 270, "lowest_phonon_among_the_waves_that_double_the_cell_(negative_if_imaginary)_by_a_learned_potential_in_cm⁻¹": 172, "most_imaginary_phonon_(negative_or_0_if_there_is_none)_by_a_learned_potential_in_cm⁻¹": 0, "top_of_the_phonon_spectrum_by_a_learned_potential_in_cm⁻¹": 555, "mean_phonon_frequency_by_a_learned_potential_in_cm⁻¹": 282, "ratio_of_the_lowest_phonon_gap's_upper_edge_to_its_lower_(1_if_there_is_no_gap)_by_a_learned_potential": 1, "zero-point_energy_by_a_learned_potential_in_meV_per_atom": 52.5, "vibrational_entropy_at_298_K_by_a_learned_potential_in_J/(K·mol_of_atoms)": 20.8, "harmonic_heat_capacity_at_298_K_by_a_learned_potential_in_J/(K·mol_of_atoms)": 21.2}, "structure": {"cell": {"a": 4.795}, "sites": [["Ca", "4a", 0, 0, 0], ["O", "4b", 0.5, 0.5, 0.5]], "relaxed_in": "r²SCAN", "starting_structure": "a measured one from the Crystallography Open Database"}, "notes_on_the_results": {"notes": ["Harmonic phonons in the learned potential PET-OMAD, which learned PBEsol, from moving each atom in a supercell at least 16 Å across. The potential itself relaxed the crystal, to 13.53 Å³ per atom, and every value here is for that structure, which DFT didn't relax. The potential has no electric fields, so a polar insulator's LO–TO splitting is missing, and the top of its spectrum may be too low.", "Stability: no mode is imaginary at the wavevectors that were calculated, and the interpolation finds none between them, though it can miss a weak instability to a uniform strain.", "At Γ the optical modes are at 270 (×3) cm⁻¹. The whole spectrum's top is 555 cm⁻¹.", "On the zone's boundary, where a wave doubles the cell, the lowest mode at each point is 172 cm⁻¹ at L and 192 cm⁻¹ at X. The softest has 100% of its kinetic energy on Ca, and moves the atoms mostly across the wavevector. Ca moves furthest.", "The spectrum has no gap wider than 6 cm⁻¹.", "The mean frequency is 282 cm⁻¹. By element it is 228 for Ca and 337 for O. At 298 K the root-mean-square displacement along one axis is 0.072 Å for Ca and 0.078 Å for O.", "The zero-point energy is 52.5 meV per atom, and the vibrational free energy, with it, is 26 meV per atom at 298 K, −67 at 600 K and −247 at 1000 K. At 298 K the entropy is 20.8 and the heat capacity at constant volume 21.2 J/(K·mol of atoms), which is 85% of 3R. These leave out anharmonicity, thermal expansion and any part of the electrons or spins.", "Along (ζ, 0, 0), ζ = 0: 0 (×3), 270 (×3); ζ = 1/4*: 92 (×2), 125, 287 (×2), 460; ζ = 1/2: 140 (×2), 228, 285 (×2), 491; ζ = 3/4*: 179 (×2), 272, 289 (×2), 415; ζ = 1: 192 (×2), 275, 295 (×2), 378.", "Along (ζ, ζ, 0), ζ = 0: as above; ζ = 1/4: 107, 112, 181, 281, 284, 542; ζ = 1/2: 168, 210, 286, 305, 310, 465; ζ = 3/4: 192, 258, 263, 301, 353, 368; ζ = 1: 192 (×2), 275, 295 (×2), 378.", "Along (ζ, ζ, ζ), ζ = 0: as above; ζ = 1/8*: 77 (×2), 116, 281 (×2), 449; ζ = 1/4*: 130 (×2), 212, 293 (×2), 551; ζ = 3/8*: 161 (×2), 300 (×2), 320, 492; ζ = 1/2: 172 (×2), 304 (×2), 362, 466."]}, "run_times": {"this_calculation": ["The learned potential PET-OMAD, relaxation, and finite-displacement phonons in a supercell (256 atoms, 12 displacements): 17 s on 4 vCPUs (AMD EPYC).", "phonopy, phonon spectrum and thermal properties from given force constants (2 atoms): 1 s on 4 vCPUs (Intel Xeon).", "phonopy, phonon dispersion from given force constants (2 atoms): 1 s on 4 vCPUs (Intel Xeon).", "Together these used 76 vCPU-seconds."]}}